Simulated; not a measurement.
{"formula": "Ca2ScMoO6", "space_group": "P2_1/c", "property": "electric field gradients and quadrupole couplings", "method": {"name": "r²SCAN+U (U = 2.7 eV on Mo)", "program": "dft", "known_error": "In our tests on 74 crystals, none a known magnet or with a U, 83 quadrupole couplings lay typically 10% from the measured ones, but small ones can be far off, and in four salts with nearly degenerate d orbitals Fe's Mössbauer splittings were mostly 1.6 to 3 times too large."}, "notes": ["The gradients are for atoms at rest. Vzz is the tensor's principal value of largest size. A coupling is the size of eQVzz/h, for the isotope's tabulated quadrupole moment Q (Stone, IAEA, INDC(NDS)-0833, 2021). A site's number counts its element's sites in the structure's order.", "The gradients are those of the magnetic state, whose order, uneven filling of the orbitals or slight distortion can give a site a gradient or an asymmetry that the structure's symmetry forbids. Where it makes a site's atoms differ, the largest is given. An NQR line leaves out the hyperfine field of that order, which would split it.", "The remaining notes are on the crystal's structure and ground state.", "The gap in r²SCAN+U may be too narrow, but a U on Mo or W can also open a gap in a crystal that is really a metal.", "r²SCAN+U can choose the wrong magnetic order, or give one to a crystal that really has none.", "A U can give moments to a compound with one d electron that really has none, as it does the metal SrVO₃, and VO₂, whose ions really pair."], "caution": "Some of these results are doubtful; see the notes after them.", "structure": {"cell": {"a": 5.444, "b": 5.632, "c": 9.607, "beta": 125.09}, "sites": [["Ca", "4e", 0.2431, 0.0535, 0.7518], ["Sc", "2a", 0, 0, 0], ["Mo", "2d", 0.5, 0, 0.5], ["O", "4e", 0.1685, 0.1877, 0.455], ["O", "4e", 0.2554, 0.7047, 0.4485], ["O", "4e", 0.3497, 0.0333, 0.2554]], "relaxed_in": "r²SCAN+U (U = 2.7 eV on Mo)", "starting_structure": "a calculated one from the Alexandria database"}, "values": {"sites": {"Ca": {"Vzz_1e21_V_per_m2": -2.55, "asymmetry": 0.34, "isotope": "43Ca", "quadrupole_coupling_size_MHz": 2.52, "highest_NQR_line_MHz": 0.533}, "Sc": {"Vzz_1e21_V_per_m2": 3.15, "asymmetry": 0.29, "Vzz_axis": "towards a neighbouring O", "isotope": "45Sc", "quadrupole_coupling_size_MHz": 16.7, "highest_NQR_line_MHz": 3.56}, "Mo": {"Vzz_1e21_V_per_m2": 7.63, "asymmetry": 0.26, "isotope": "95Mo", "quadrupole_coupling_size_MHz": 4.06, "highest_NQR_line_MHz": 1.2}, "O1": {"Vzz_1e21_V_per_m2": -1.03, "asymmetry": 0.49, "isotope": "17O", "quadrupole_coupling_size_MHz": 0.638, "highest_NQR_line_MHz": 0.183}, "O2": {"Vzz_1e21_V_per_m2": -3.34, "asymmetry": 0.51, "isotope": "17O", "quadrupole_coupling_size_MHz": 2.07, "highest_NQR_line_MHz": 0.593}, "O3": {"Vzz_1e21_V_per_m2": 2.88, "asymmetry": 0.95, "isotope": "17O", "quadrupole_coupling_size_MHz": 1.78, "highest_NQR_line_MHz": 0.475}}}, "ground_state": {"method": "r²SCAN+U", "program": "dft", "energy_above_hull_meV_per_atom": 0, "magnetic_order": "ferromagnetic", "kind_of_order_is_decided_in_this_method": false}, "notes_on_the_results": {"notes": ["Where the asymmetry is near 1, Vzz's sign and axis say little.", "The remaining notes are on the crystal's structure and ground state.", "The magnetic order is undecided, since the lowest states are too close to rank with confidence.", "The gap depends on the order: in r²SCAN+U and on the same k-points, another state, with opposed spins and no net moment, has a gap that is 0.37 eV wider.", "The electrons with a U may settle in several states, and this is the lowest that a search found in this cell."]}, "run_times": {"this_property": ["r²SCAN+U single point with electric field gradients (20 atoms, 160 k-points, spin-polarised): 29 s on 16 vCPUs (AMD EPYC)."]}}